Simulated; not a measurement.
{"material": "ZrO2 with Ba on 3.12% of the cation sites and Mo on 3.12% of the cation sites, stress-free", "series": ["Fluorite oxides with 1 Ba on cation sites and 1 Mo on cation sites, in a cell of 32 formula units, stress-free: the host changes", "ZrO2 with 1 X on cation sites and 1 Mo on cation sites, in a cell of 32 formula units, stress-free: the element X changes", "ZrO2 with n Ba on cation sites and n Mo on cation sites, in a cell of 32 formula units, stress-free: the number n changes"], "method": "Plane-wave PAW DFT in our DFT code, with static nuclei, in a neutral periodic cell of 32 formula units, Zr30BaMoO64. Structures were searched with the learned potential PET-MAD, which also proposed the steps, and relaxed on r²SCAN+rVV10's forces at the k-point (¼, ¼, ¼). Values in r²SCAN, PBEsol and LDA are each relaxed again in that functional, on its own lattice, and HSE06's are single points on the r²SCAN+rVV10 structures. Energies, gaps and charges are taken on four k-points that include Γ, after a search for lower electronic states, which also tries spin in the main method, and in the others if the gap is narrow. A gap is between the last filled and the first empty level there, a defect's included. The smooth cutoff is centred at 570 eV, or 510 eV in HSE06. The cell's edges are free and its angles held. The polar phase's long axis is a, its polar and spacer layers alternate along b, and its polar axis is c. Space groups are those of the pure oxides. The starting state was tested for a plateau by relaxing its atoms further, towards 0.001 eV/Å, and then its cell if they moved, and any fall of over 0.5 meV per formula unit was kept. The reversed states and any minimum on a route weren't tested so. The cations are in one fixed quasi-random arrangement. Coordinations are Hoppe's effective ones, with their weighted bond lengths. The dopants' and vacancies' sites aren't searched again in the reversed state, so it can differ in energy. Uniform reversal is a climbing elastic band on which the rows of anions along c are held in step, as is the ions' net shift along a and b. The atoms are otherwise free. A barrier is its top over the starting state. That top wasn't tested for a second unstable direction, so a lower way may lie beside it. The polarisation is half the charge that a reversal moves along c, by Berry phases. Those phases, and the images' and the reversed state's energies, are at (¼, ¼, ¼). The steepest slope is the field along c at which the band's own path would run downhill throughout. Nothing is relaxed in a field, so it only estimates the intrinsic coercive field. Real films switch by nuclei and moving walls, at lower fields. The free path holds no atoms, and its barrier depends on the cell's size. It was searched with PET-MAD, on which its way between the saddles rests. The other methods have only the saddle that is highest in the main one.", "known_errors": ["The checks against measurements give mean differences, for r²SCAN+rVV10 unless another method is named. Our marks were set beforehand. A value's is in brackets, and changes between compositions or stresses have to be within 50% of their size, with 80% going the right way.", "The polarisation by the tetragonal route, against spontaneous ones inferred from Y-doped HfO2 films: 12% off on 3 values (mark 20%). This met our marks.", "That polarisation, against √3 times the remanent one of (111) HfO2 films with Ce, Y or Zr: 2.1 times as large on 5 values (mark 20%); the changes are 46% off; 2 of 2 go the right way. This missed our marks. A remanent value counts only the part of a film that is polar and switches.", "The steepest slope of a uniform reversal's energy against its polarisation, on the route where it's least, against the coercive fields along c of (111) HfO2 films with Ce, Y or Zr: 7.7 times as large on 5 values (mark 50%). This missed our marks. Films switch by nuclei and moving walls.", "Barriers have no measured values. Other dopants weren't checked, nor the effects of vacancies or strain.", "VASP's r²SCAN+rVV10 differs by 4% on 22 barriers (of 74 meV per formula unit on average).", "In undoped crystals, on 24 barriers (of 106 meV per formula unit on average), the differences from the RPA are 5% for r²SCAN+rVV10, 7% for r²SCAN, 5% for PBEsol, 9% for LDA and 12% for HSE06.", "The free path is searched twice, the second time harder, and the lower sound one is kept. ", "Our DFT code warns that the Berry phases' mesh is coarse, but 2×2×4 k-points changed 15 polarisations by 0.3% at most.", "Another quasi-random arrangement of the dopants changed 48 uniform barriers by 11% on average, and 37 meV per formula unit at most."], "doubts": ["Some of these results are doubtful; see the notes after them."], "starting_state": {"r²SCAN+rVV10": {"a_b_c_A": [5.297, 5.085, 5.111], "volume_per_cation_site_A3": 34.42, "by_element": {"Ba": {"coordination": 7.0, "bond_A": 2.496, "bader_charge_e": 1.54}, "Zr": {"coordination": 6.6, "bond_A": 2.144, "bader_charge_e": 2.69}, "Mo": {"coordination": 5.7, "bond_A": 1.949, "bader_charge_e": 2.84}, "O": {"coordination": 3.2, "bond_A": 2.134, "bader_charge_e": -1.33}}, "mean_anion_shifts_from_fluorite_A": {"tetragonal_along_a": 0.364, "polar_along_c": 0.28, "antipolar_along_c": 0.276}}, "gap_eV": {"r²SCAN+rVV10": 2.0, "HSE06": 2.97}}, "uniform_reversal": {"by the tetragonal structure": {"motion": "The threefold oxygens go back through their fluorite sites, and the same layers end polar.", "barrier_meV_per_formula_unit": {"r²SCAN+rVV10": 26.0, "r²SCAN": 21.8, "PBEsol": 27.3, "HSE06": 20.2}, "polarisation_uC_per_cm2": {"r²SCAN+rVV10": 51.5, "r²SCAN": 44.7, "PBEsol": 52.2, "LDA": 55.6}, "steepest_slope_as_a_field_there_and_back_MV_per_cm": {"r²SCAN+rVV10": [7.4, 7.6], "r²SCAN": [7.4, 6.6], "PBEsol": [7.6, 6.9], "LDA": [8.4, 8.9]}, "reversed_state's_energy_meV_per_formula_unit": {"r²SCAN+rVV10": -13.7, "r²SCAN": -13.2, "PBEsol": -12.1, "LDA": -12.5}, "r²SCAN+rVV10": {"tetragonal_minimum": "yes", "anions'_mean_travel_against_the_cations_A": 0.565, "effective_charge_of_an_anion_over_that_travel_e": -1.96, "images": {"charge_switched_uC_per_cm2": [0.0, 8.3, 16.3, 26.7, 33.6, 42.0, 51.8, 62.7, 73.3, 80.2, 87.6, 95.1, 103.0], "energy_meV_per_formula_unit": [0.0, 5.4, 17.5, 25.9, 22.0, 9.4, 0.5, 6.9, 12.6, 10.0, 1.0, -9.0, -13.7], "largest_force_left_eV_per_A": 0.06}}, "top": {"r²SCAN+rVV10": {"a_b_c_A": [5.305, 5.112, 5.117], "volume_per_cation_site_A3": 34.69, "by_element": {"Ba": {"coordination": 7.7, "bond_A": 2.521, "bader_charge_e": 1.54}, "Zr": {"coordination": 6.2, "bond_A": 2.132, "bader_charge_e": 2.69}, "Mo": {"coordination": 4.4, "bond_A": 1.84, "bader_charge_e": 2.84}, "O": {"coordination": 3.0, "bond_A": 2.117, "bader_charge_e": -1.33}}, "mean_anion_shifts_from_fluorite_A": {"tetragonal_along_a": 0.327, "polar_along_c": 0.128, "antipolar_along_c": 0.117}}, "gap_eV": {"r²SCAN+rVV10": 2.41, "HSE06": 3.41}}}, "with the layers changing roles": {"motion": "The spacer layers turn polar as the polar ones turn into spacers. Halfway is the Pbcn structure, or the tetragonal one where the antipolar shift vanishes.", "barrier_meV_per_formula_unit": {"r²SCAN+rVV10": 27.0, "r²SCAN": 21.3, "PBEsol": 27.9, "LDA": 29.1, "HSE06": 22.2}, "polarisation_uC_per_cm2": {"r²SCAN+rVV10": 51.6, "r²SCAN": 43.8, "PBEsol": 52.3, "LDA": 55.6}, "steepest_slope_as_a_field_there_and_back_MV_per_cm": {"r²SCAN+rVV10": [6.4, 7.0], "r²SCAN": [6.1, 6.1], "PBEsol": [6.8, 7.2], "LDA": [8.2, 8.6]}, "reversed_state's_energy_meV_per_formula_unit": {"r²SCAN+rVV10": 1.0, "r²SCAN": 0.2, "PBEsol": 0.7, "LDA": -0.2}, "antipolar_shift_near_halfway_A": {"r²SCAN+rVV10": 0.02, "r²SCAN": 0.03, "PBEsol": 0.03, "LDA": 0.01}, "r²SCAN+rVV10": {"anions'_mean_travel_against_the_cations_A": 0.565, "effective_charge_of_an_anion_over_that_travel_e": -1.96, "images": {"charge_switched_uC_per_cm2": [0.0, 6.5, 13.0, 19.8, 28.6, 28.3, 30.1, 40.1, 53.6, 62.7, 72.1, 78.0, 84.3, 90.4, 96.9, 103.2], "energy_meV_per_formula_unit": [0.0, 3.7, 11.9, 20.8, 26.8, 26.7, 26.9, 22.9, 17.5, 23.4, 26.6, 26.0, 22.3, 13.7, 4.9, 1.0], "largest_force_left_eV_per_A": 0.05}}, "top": {"r²SCAN+rVV10": {"a_b_c_A": [5.304, 5.113, 5.11], "volume_per_cation_site_A3": 34.64, "by_element": {"Ba": {"coordination": 7.7, "bond_A": 2.524, "bader_charge_e": 1.54}, "Zr": {"coordination": 6.2, "bond_A": 2.132, "bader_charge_e": 2.69}, "Mo": {"coordination": 4.6, "bond_A": 1.859, "bader_charge_e": 2.85}, "O": {"coordination": 3.0, "bond_A": 2.119, "bader_charge_e": -1.33}}, "mean_anion_shifts_from_fluorite_A": {"tetragonal_along_a": 0.322, "polar_along_c": 0.11, "antipolar_along_c": 0.108}}, "gap_eV": {"r²SCAN+rVV10": 2.38, "HSE06": 3.37}}}, "across the cation planes": {"motion": "The threefold oxygens go on through a plane of cations, by the Pbcm structure. That moves charge the opposite way to the other two routes.", "barrier_meV_per_formula_unit": {"r²SCAN+rVV10": 116.2, "r²SCAN": 130.6, "PBEsol": 118.5, "LDA": 115.5, "HSE06": 146.6}, "polarisation_uC_per_cm2": {"r²SCAN+rVV10": 67.4, "r²SCAN": 73.8, "PBEsol": 67.3, "LDA": 65.9}, "steepest_slope_as_a_field_there_and_back_MV_per_cm": {"r²SCAN+rVV10": [13.1, 14.3], "r²SCAN": [13.7, 13.7], "PBEsol": [13.8, 15.5], "LDA": [13.9, 16.1]}, "reversed_state's_energy_meV_per_formula_unit": {"r²SCAN+rVV10": 1.1, "r²SCAN": 0.2, "PBEsol": 0.9, "LDA": 0.0}, "r²SCAN+rVV10": {"anions'_mean_travel_against_the_cations_A": 0.713, "effective_charge_of_an_anion_over_that_travel_e": -2.03, "images": {"charge_switched_uC_per_cm2": [0.0, 8.2, 18.0, 31.5, 49.1, 70.8, 86.9, 101.7, 114.9, 126.2, 134.7], "energy_meV_per_formula_unit": [0.0, 6.5, 29.1, 66.2, 100.6, 116.0, 104.9, 73.0, 33.2, 7.7, 1.1], "largest_force_left_eV_per_A": 0.06}}, "top": {"r²SCAN+rVV10": {"a_b_c_A": [5.306, 5.008, 5.064], "volume_per_cation_site_A3": 33.64, "by_element": {"Ba": {"coordination": 7.2, "bond_A": 2.54, "bader_charge_e": 1.53}, "Zr": {"coordination": 6.2, "bond_A": 2.134, "bader_charge_e": 2.67}, "Mo": {"coordination": 5.6, "bond_A": 1.92, "bader_charge_e": 2.84}, "O": {"coordination": 3.0, "bond_A": 2.112, "bader_charge_e": -1.32}}, "mean_anion_shifts_from_fluorite_A": {"tetragonal_along_a": 0.372, "polar_along_c": 0.649, "antipolar_along_c": 0.649}}, "gap_eV": {"r²SCAN+rVV10": 1.95, "HSE06": 2.92}}}}, "easiest_uniform_route": {"r²SCAN+rVV10": "by the tetragonal structure or with the layers changing roles (within 2 meV)", "r²SCAN": "with the layers changing roles or by the tetragonal structure (within 2 meV)", "PBEsol": "by the tetragonal structure or with the layers changing roles (within 2 meV)", "HSE06": "by the tetragonal structure or with the layers changing roles (within 2 meV)"}, "lowest_free_path_found": {"search": "PET-MAD relaxed 14 paths, towards 3 reversed states. The one that was kept, by its r²SCAN+rVV10 top, began as the route by the tetragonal structure, taken as a moving front. It has 2 high summits in PET-MAD, of which r²SCAN+rVV10 refined 1.", "barrier_meV_per_formula_unit": {"r²SCAN+rVV10": 12.7, "r²SCAN": 9.7, "PBEsol": 13.8, "LDA": 16.0, "HSE06": 6.1}, "r²SCAN+rVV10": {"barrier_eV_per_cell": 0.41, "barrier_over_the_lowest_uniform_one": 0.49, "rows_of_oxygen_at_the_top": {"under a fifth of the way": 4, "on their way": 4, "over four fifths of the way": 0}}, "top": {"r²SCAN+rVV10": {"a_b_c_A": [5.31, 5.104, 5.121], "volume_per_cation_site_A3": 34.7, "by_element": {"Ba": {"coordination": 7.7, "bond_A": 2.534, "bader_charge_e": 1.53}, "Zr": {"coordination": 6.3, "bond_A": 2.135, "bader_charge_e": 2.69}, "Mo": {"coordination": 4.9, "bond_A": 1.867, "bader_charge_e": 2.86}, "O": {"coordination": 3.1, "bond_A": 2.121, "bader_charge_e": -1.33}}, "mean_anion_shifts_from_fluorite_A": {"tetragonal_along_a": 0.34, "polar_along_c": 0.156, "antipolar_along_c": 0.156}}, "gap_eV": {"r²SCAN+rVV10": 2.57, "HSE06": 3.57}}}, "changes": {"from": "ZrO2, stress-free", "the barrier to uniform reversal by the tetragonal structure, in meV per formula unit": {"r²SCAN+rVV10": -16.2, "r²SCAN": -19.0, "PBEsol": -14.2, "HSE06": -20.9, "methods_agree_on_the_sign": "yes"}, "the barrier to uniform reversal with the layers changing roles, in meV per formula unit": "Not compared, as the two cases' bands pass by different structures halfway.", "the barrier to uniform reversal across the cation planes, in meV per formula unit": {"r²SCAN+rVV10": -12.9, "r²SCAN": -11.8, "PBEsol": -16.3, "LDA": -15.2, "HSE06": -17.2, "methods_agree_on_the_sign": "yes"}, "the barrier on the lowest free path found, in meV per formula unit": {"r²SCAN+rVV10": -29.5, "r²SCAN": -31.1, "PBEsol": -27.8, "LDA": -22.3, "HSE06": -34.8, "methods_agree_on_the_sign": "yes", "note": "The two paths differ in kind, as only one has its rows in step at its top."}, "the polarisation that reverses by the tetragonal structure, in μC/cm²": {"r²SCAN+rVV10": -2.2, "r²SCAN": -7.0, "PBEsol": -2.3, "LDA": -0.8, "methods_agree_on_the_sign": "yes"}, "the polarisation that reverses across the cation planes, in μC/cm²": {"r²SCAN+rVV10": 0.9, "r²SCAN": 6.0, "PBEsol": 1.1, "LDA": -0.2, "methods_agree_on_the_sign": "too close to tell"}}, "r²SCAN+rVV10_structure_at_the_top_by_the_tetragonal_structure": {"cell_A": [[10.611, 0.0, 0.0], [0.0, 10.224, 0.0], [0.0, 0.0, 10.234]], "fractional_positions": {"Ba": "0.0045 0.9990 0.0128", "Zr": "0.0061 0.0045 0.5150; 0.9915 0.2488 0.2629; 0.9976 0.2507 0.7593; 0.0010 0.5024 0.0106; 0.9963 0.5068 0.5180; 0.9905 0.7467 0.2667; 0.9997 0.7465 0.7659; 0.2401 0.0065 0.2606; 0.2447 0.0024 0.7547; 0.2598 0.2424 0.9976; 0.2620 0.2382 0.5098; 0.2440 0.5002 0.7590; 0.2690 0.7529 0.0129; 0.2553 0.7434 0.5087; 0.5049 0.0055 0.0117; 0.5118 0.9979 0.5060; 0.4996 0.2459 0.2629; 0.4930 0.2420 0.7587; 0.5110 0.5112 0.0048; 0.5144 0.4951 0.5086; 0.5025 0.7543 0.2539; 0.4869 0.7417 0.7524; 0.7422 0.0131 0.2549; 0.7415 0.9998 0.7661; 0.7562 0.2501 0.0064; 0.7636 0.2439 0.5147; 0.7392 0.5066 0.2596; 0.7412 0.5086 0.7600; 0.7599 0.7499 0.0085; 0.7581 0.7545 0.5124", "Mo": "0.2318 0.4979 0.2619", "O": "0.1537 0.1497 0.1484; 0.1033 0.1369 0.3893; 0.1504 0.1261 0.6293; 0.1286 0.1529 0.8723; 0.0770 0.3992 0.1665; 0.1694 0.3895 0.3913; 0.0917 0.3842 0.6431; 0.1644 0.3992 0.9096; 0.1626 0.6177 0.1507; 0.0981 0.6317 0.3963; 0.1459 0.6320 0.6444; 0.1007 0.6405 0.9035; 0.1174 0.8606 0.1772; 0.1725 0.8994 0.4249; 0.0819 0.8930 0.6665; 0.1793 0.8778 0.8951; 0.3959 0.1415 0.1302; 0.3596 0.1068 0.3859; 0.3980 0.1121 0.6321; 0.3611 0.1077 0.8843; 0.3224 0.3881 0.1664; 0.4182 0.3476 0.4178; 0.3331 0.3506 0.6645; 0.4151 0.3563 0.9143; 0.4087 0.6376 0.1247; 0.3348 0.5975 0.3694; 0.3944 0.6092 0.6248; 0.3553 0.6135 0.8811; 0.3544 0.8848 0.1510; 0.4173 0.8411 0.4152; 0.3335 0.8506 0.6605; 0.4230 0.8508 0.9112; 0.6391 0.1384 0.1333; 0.6069 0.1284 0.3829; 0.6473 0.1294 0.6337; 0.6015 0.1382 0.8864; 0.5730 0.3982 0.1629; 0.6666 0.3835 0.4071; 0.5873 0.3877 0.6615; 0.6642 0.3980 0.9112; 0.6503 0.6348 0.1334; 0.5933 0.6250 0.3799; 0.6452 0.6311 0.6311; 0.6066 0.6407 0.8815; 0.5948 0.8955 0.1593; 0.6625 0.8861 0.4031; 0.5849 0.8856 0.6584; 0.6609 0.9016 0.9191; 0.8746 0.1385 0.1522; 0.8542 0.1094 0.3956; 0.9035 0.1311 0.6337; 0.8450 0.1314 0.8725; 0.8311 0.3771 0.1490; 0.9168 0.3596 0.4103; 0.8405 0.3734 0.6541; 0.9190 0.3554 0.9100; 0.9018 0.6252 0.1387; 0.8464 0.6145 0.3925; 0.8950 0.6264 0.6426; 0.8519 0.6029 0.8960; 0.8399 0.8630 0.1643; 0.9203 0.8539 0.4149; 0.8356 0.8793 0.6424; 0.8842 0.8468 0.8823"}}, "notes_on_the_results": {"doubts": ["On the free path HSE06 has only a point at the r²SCAN+rVV10 top, and is much lower there. Its own top may lie elsewhere on that path and be higher."]}, "run_times": ["tighter r²SCAN+rVV10 relaxations of the phases in our DFT code, 12 runs (96 atoms): 49 to 112 s each on 8 vCPUs (AMD EPYC 9755, Intel Xeon 6975P-C).", "one route's r²SCAN+rVV10 relaxations and elastic bands in our DFT code, with starts and steps from PET-MAD, 3 runs (96 atoms): 1,094 to 2,912 s each on 8 vCPUs (AMD EPYC 9755).", "a search for paths with PET-MAD, and its r²SCAN+rVV10 saddles in our DFT code, 2 runs (96 atoms): 1,175 to 2,020 s each on 16 vCPUs (Intel Xeon 6975P-C).", "r²SCAN+rVV10 single points in our DFT code, with a search for lower electronic states and Bader charges (96 atoms): 1,487 s on 8 vCPUs (AMD EPYC 9755).", "the phases, bands and saddle relaxed again in r²SCAN, in our DFT code, with steps from PET-MAD (96 atoms): 3,253 s on 8 vCPUs (AMD EPYC 9755).", "tighter r²SCAN relaxations of the phases in our DFT code (96 atoms): 223 s on 8 vCPUs (AMD EPYC 9755).", "r²SCAN single points in our DFT code, with a search for lower electronic states (96 atoms): 629 s on 8 vCPUs (AMD EPYC 9755).", "the phases, bands and saddle relaxed again in PBEsol, in our DFT code, with steps from PET-MAD (96 atoms): 1,599 s on 8 vCPUs (AMD EPYC 9755).", "tighter PBEsol relaxations of the phases in our DFT code (96 atoms): 230 s on 8 vCPUs (AMD EPYC 9755).", "PBEsol single points in our DFT code, with a search for lower electronic states (96 atoms): 157 s on 8 vCPUs (AMD EPYC 9755).", "the phases, bands and saddle relaxed again in LDA, in our DFT code, with steps from PET-MAD (96 atoms): 2,606 s on 8 vCPUs (AMD EPYC 9755).", "tighter LDA relaxations of the phases in our DFT code (96 atoms): 192 s on 8 vCPUs (AMD EPYC 9755).", "LDA single points in our DFT code, with a search for lower electronic states (96 atoms): 162 s on 8 vCPUs (AMD EPYC 9755).", "HSE06 single points in our DFT code, with a search for lower electronic states (96 atoms): 58 s on one H100.", "r²SCAN+rVV10 single points in our DFT code, with a search for lower electronic states and Berry phases (96 atoms): 1,808 s on 8 vCPUs (AMD EPYC 9755).", "r²SCAN single points in our DFT code, with a search for lower electronic states and Berry phases (96 atoms): 1,992 s on 8 vCPUs (AMD EPYC 9755).", "PBEsol single points in our DFT code, with a search for lower electronic states and Berry phases (96 atoms): 752 s on 8 vCPUs (AMD EPYC 9755).", "LDA single points in our DFT code, with a search for lower electronic states and Berry phases (96 atoms): 584 s on 8 vCPUs (AMD EPYC 9755).", "r²SCAN+rVV10 single points in our DFT code, with a search for lower electronic states, 2 runs (96 atoms): 170 to 199 s each on 8 vCPUs (AMD EPYC 9755)."]}